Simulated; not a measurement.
{"material": "amorphous Si₆₈Sr₂₀Al₁₂ oxide", "family": "silicate glasses and oxynitrides", "design": {"base": "Si", "second": "Al", "second_percent": 12, "third": "Sr", "third_percent": 20, "fourth": null, "fourth_percent": 0, "nitrogen": 0}, "nominal_atomic_percent": {"Al": 4.38, "O": 63.5, "Si": 24.82, "Sr": 7.3}, "method": "The learned potential PET-MAD-S 1.6 cooled 6 melts of about 100 atoms (starting temperature 4100 to 4500 K) at 90 to 99 K/ps, with its pressure corrected to DFT's, to 45% of their starting temperature, and then to 300 K in a few ps. r²SCAN+rVV10 then relaxed each glass's atoms and volume at 0 K. Springs kept the hot anions from pairing. So fast a quench leaves more disorder than a real glass has, and the composition may really crystallise or unmix. VASP then calculated the cells in r²SCAN+rVV10 at one k-point, without spin. A cell counts as relaxed if no force is over 0.15 eV/Å. A learned potential proposes how the ions follow a strain or a field, and directions in which it slides are pinned. That can leave one cell's modulus a fifth too high. The moduli are Voigt's averages, an upper bound. Neighbours are counted within 1.32 times the cation's usual distance to its three nearest anions, and their means are over the cations. The mean bond length averages each kind of bond's median. The formation energy is from the elements' crystals and molecules, whose runs had their own cutoff and k-meshes, with no correction. The electrons' responses are plain r²SCAN's. The spectrum is of independent electrons on a finer mesh, with the empty bands raised by HSE06's shift. Tauc's line is fitted where α is 30,000 to 200,000 per cm, and no gap is given where it ends well below the cells' lowest transitions. The index is at 633 nm, from ε∞ in a finite field, with that spectrum's dispersion.", "check_against_measurements": {"summary": "Against measurements on dense films and bulk glasses of oxides and oxynitrides, this method's mean error, and its root-mean-square error in a change, were: density 1% low and 5% (45 cases); Young's modulus 18% low and 21% (29 cases); index 1% high and 3% (34 cases); dielectric constant κ 3% low and 37% (76 cases); Tauc gap 13% low and 23% (31 cases, and 1 with no value). Over amorphous materials of all sorts, they were 1% high and 2% for 50 bond lengths, and 1% high and 13% for 53 coordination numbers. No formation energy or thermal conductivity was compared.", "properties": {"density": {"bar": "met", "least_change_taken_as_resolved": "12%"}, "Young's modulus": {"bar": "missed, with an error in a change of 21% (23% among films), against a bar of 11% and 64% for predicting no change", "least_change_taken_as_resolved": "26%"}, "refractive index": {"bar": "missed, with an error in a change of 4.1% among films, against a bar of 3.5% and 19% for predicting no change", "least_change_taken_as_resolved": "7%"}, "dielectric constant κ": {"bar": "missed, with an error in a change of 37% (45% among films), against a bar of 15% and 90% for predicting no change", "least_change_taken_as_resolved": "57%"}, "Tauc gap": {"bar": "missed, with an error in a change of 23%, against a bar of 9% and 39% for predicting no change", "least_change_taken_as_resolved": "26%"}, "mean bond length": {"bar": "missed, with an error in a change of 2.7% among films, against a bar of 2% and 22% for predicting no change", "least_change_taken_as_resolved": "4%"}, "mean coordination number": {"bar": "missed, with an error in a change of 13% (15% among films), against a bar of 10% and 69% for predicting no change", "least_change_taken_as_resolved": "17%"}}}, "density_g_per_cm3": {"mean": 2.857, "standard_error": 0.033, "cells": 6}, "youngs_modulus_gpa": {"mean": 69.032, "standard_error": 2.269, "cells": 6}, "refractive_index": {"mean": 1.546, "standard_error": 0.006, "cells": 4}, "static_dielectric_constant": {"mean": 6.137, "standard_error": 0.217, "cells": 4}, "tauc_gap_ev": {"mean": 6.754, "standard_error": 0.085, "cells": 4}, "mean_coordination": {"mean": 4.534, "standard_error": 0.044, "cells": 6}, "mean_bond_length_angstrom": {"mean": 1.931, "standard_error": 0.013, "cells": 6}, "formation_energy_ev_per_atom": {"mean": -3.11, "standard_error": 0.004, "cells": 6}, "reuss_lower_bound_on_youngs_modulus_gpa": 61.742, "neighbours": {"Al": {"O": {"number": 4.038, "median_distance_angstrom": 1.744}}, "O": {"Al": {"number": 0.276, "median_distance_angstrom": 1.744}, "Si": {"number": 1.57, "median_distance_angstrom": 1.624}, "Sr": {"number": 0.761, "median_distance_angstrom": 2.63}}, "Si": {"O": {"number": 4.013, "median_distance_angstrom": 1.624}}, "Sr": {"O": {"number": 6.591, "median_distance_angstrom": 2.63}}}, "spectrum": {"note": "Near and below the gap it includes the defect states that so fast a quench leaves.", "photon_energy_ev": [5.8, 6.3, 6.8, 7.3, 7.8, 8.3, 8.8, 9.3, 9.8], "epsilon_2": [0.005, 0.016, 0.054, 0.123, 0.222, 0.413, 0.74, 1.11, 1.452]}, "notes_on_the_results": {"remarks": ["HSE06's highest filled and lowest empty levels at Γ, which may be a defect's, lie 5.85, 5.58, 5.82, 5.19 eV apart in the cells. It puts the six levels on each side of the gap 1.10 eV further apart, on average, than r²SCAN does.", "Tauc's line is fitted to the cells' mean r²SCAN spectrum of independent electrons, raised by that much, where α is 30,000 to 200,000 cm⁻¹. α first reaches 10,000 cm⁻¹ at 6.75 eV and 100,000 cm⁻¹ at 8.35 eV.", "The cells' own indices are 1.553, 1.541, 1.531, 1.560, and those cells' mean density is 2.831 g/cm³."]}, "run_times": ["melt and quench on the learned potential PET-MAD-S 1.6 (with VASP's single points, to correct its pressure), 6 runs (99 to 101 atoms): 5,498 to 10,997 s each on 4 vCPUs (AMD EPYC).", "r²SCAN+rVV10 relaxation in VASP, 6 runs (99 to 101 atoms): 387 to 1,613 s each on 16 vCPUs (AMD EPYC, Intel Xeon).", "r²SCAN response to a field in VASP, 4 runs (99 to 101 atoms): 792 to 1,695 s each on 16 vCPUs (AMD EPYC, Intel Xeon).", "r²SCAN+rVV10 force constants in VASP, 4 runs (99 to 101 atoms): 314 to 793 s each on 16 vCPUs (AMD EPYC, Intel Xeon).", "r²SCAN+rVV10 elastic constants in VASP, 6 runs (99 to 101 atoms): 449 to 1,079 s each on 16 vCPUs (AMD EPYC).", "HSE06 levels in VASP, 4 runs (99 to 101 atoms): 149 to 216 s each on 16 vCPUs (AMD EPYC).", "r²SCAN optical spectrum in VASP, 4 runs (99 to 101 atoms): 541 to 899 s each on 16 vCPUs (AMD EPYC).", "r²SCAN response to a field in VASP (again, by damped steps, as the Born charges had missed their sum rule) (101 atoms): 2,931 s on 16 vCPUs (AMD EPYC)."]}